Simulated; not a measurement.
{"formula": "LiCu3MnSe4", "space_group": "P-43m", "property": "orbital make-up of the electronic states", "method": {"name": "r²SCAN, with Löwdin's projections of the states", "program": "our DFT code", "known_error": "In our tests on 61 crystals, our DFT code and VASP agreed within 0.05 eV on a centre and 1 point on a share nine times in ten, but another choice of orbitals often changes a share by 10 to 60% of itself, and typically moves a centre by 0.1 eV, or by 0.3 for an early metal's d and 0.7 for a metal's p."}, "notes": ["Our DFT code projects the states on free atoms' orbitals, made orthogonal by Löwdin's method, and our own script averages over energy, so counts and shares are approximate.", "A shell's centre is the mean energy of the middle 80% of its filled states, over all its element's atoms, and its marks are the means around their 10% and 90% points. Its count includes its share of the bonds, so a formally empty shell has one too.", "Energies are from the Fermi level, and states are counted down to −12 eV, or −17 for Se 4p. A shell may have gaps between its marks, so its centre is a mean and needn't be a level. Weight in a distant band can pull a mark far out, and the centre too.", "Densities of states are of both spins, and are converged to about 5%, except beside narrow peaks and in dips. Those at the Fermi level are averaged over about 0.1 eV, so beside a steep edge they take in its tail.", "The rest of the states lies in shells that aren't named, such as most elements' outer s, or in no orbital, as between the atoms. Most metals' empty p shells aren't projected on, so their neighbours' counts and shares take in part of that weight.", "These states are calculated without spin–orbit coupling, which would split Se 4p.", "The remaining notes are on the crystal's structure and ground state.", "r²SCAN can give a metal moments that are too large, or that the real one lacks, and can choose the wrong order."], "caution": "The crystal's structure or ground state is in some doubt; see the notes after the results.", "values": {"filled_shells": {"Cu 3d": {"electrons_per_atom": 9.7, "centre_eV": -2.27, "lower_mark_eV": -3.7, "upper_mark_eV": -1.0}, "Mn 3d": {"electrons_per_atom": 5.5, "centre_eV": -2.86, "lower_mark_eV": -4.7, "upper_mark_eV": -0.7}, "Se 4p": {"electrons_per_atom": 4.9, "centre_eV": -3.29, "lower_mark_eV": -5.1, "upper_mark_eV": -0.6}}, "states_at_the_fermi_level_per_eV_per_atom": 0.41, "mean_states_per_eV_per_atom_in_ranges_from_the_fermi_level": {"−1.5 to 0 eV": 0.79, "−0.3 to 0 eV": 0.62, "0 to 0.3 eV": 0.35, "0 to 1.5 eV": 0.15}, "shares_at_the_fermi_level_percent": {"Se 4p": 53, "Cu 3d": 29, "Mn 3d": 14, "the rest": 5}, "states_at_the_fermi_level_per_eV_per_atom_of_its_element": {"Cu 3d": 0.35, "Mn 3d": 0.5, "Se 4p": 0.49}}, "structure": {"cell": {"a": 5.675}, "sites": [["Li", "1a", 0, 0, 0], ["Cu", "3c", 0, 0.5, 0.5], ["Mn", "1b", 0.5, 0.5, 0.5], ["Se", "4e", 0.2547, 0.2547, 0.2547]], "relaxed_in": "r²SCAN", "starting_structure": "a calculated one from the Open Quantum Materials Database"}, "ground_state": {"method": "r²SCAN", "program": "our DFT code", "energy_above_hull_meV_per_atom": 35, "magnetic_order": "ferromagnetic"}, "notes_on_the_results": {"notes": ["Within 1.5 eV of the Fermi level the density of states, per eV and atom and averaged over about 0.1 eV, is highest (1.19) at the lower end of that range. Within 1.5 eV of the Fermi level it is lowest (0.000) at +1.40 eV.", "The remaining notes are on the crystal's structure and ground state.", "The Mn ions lie on a symmetry axis and, by a rough count from the net moment, may have their d level partly filled. Uniform strains that split it led to no clearly lower state, but no run started from a Jahn–Teller distortion that alternates from ion to ion. So r²SCAN could have missed a gap that needs such a distortion, or an order of the orbitals or charges."]}, "run_times": {"this_property": ["Our DFT code, r²SCAN single point with density of states (9 atoms, 6×6×6 k-mesh, 12×12×12 k-mesh for the density of states, spin-polarised): 53 s on 16 vCPUs (Intel Xeon)."]}}